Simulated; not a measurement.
{"formula": "Cs3Pm2YS6", "space_group": "C2/m", "property": "relaxed structure and formation energy", "method": {"name": "r²SCAN+rVV10", "program": "our DFT code"}, "notes": ["A learned potential took the relaxation's first steps, and DFT finished it. No distortion of lower symmetry was looked for, except any that an order of spins or orbitals brings, so the crystal may be unstable against one.", "The hull is built from a list of measured and predicted phases of these elements, in the same method. Most of those were relaxed by a learned potential and then loosely by DFT, which in a few left the potential's cell as it was.", "The density takes Pm's mass number as 145.", "A label such as Cs1 counts that element's sites, in the structure's order.", "The formation energy is relative to bcc Cs, double hcp Pm, hcp Y (ferromagnetic in r²SCAN+rVV10, unlike the real metal; the moments lower that metal by about 40 meV per Y atom) and orthorhombic S₈.", "Our list of phases has no other structure of this formula, so none was compared.", "Pm is calculated as trivalent, with its 4f electrons held in the core, so their moment and levels are left out. Its PAW file is pslibrary's, regenerated with an added f projector that was set by agreement with VASP.", "Holding 4f in the core leaves false steps in formation energy from one lanthanide to the next. The energy above the hull mostly cancels these steps. A frozen 4f shell overstates the lanthanides' contraction. In our r²SCAN tests against measured cells, insulators' volumes were typically 2% too large with Pr or Nd and 1 to 2% too small with Dy to Tm, against 0.5% too large with Y, La or Lu.", "Promethium has no stable isotope, so this crystal is radioactive.", "The gap in r²SCAN+rVV10 is usually too narrow, but the 4f levels that are left out, above all Pr's and Tb's, can really lie inside a wide gap, and make the real one narrower still."], "values": {"formation_energy_eV_per_atom": -2.154, "energy_above_hull_meV_per_atom": 5, "band_gap_eV": 2.41, "gap_is_direct": false, "least_direct_gap_eV": 2.68, "density_g_per_cm3": 4.5, "volume_Å3_per_atom": 29.8, "magnetic_order_without_4f_moments": "none", "dimensions_of_bonding": 3, "is_polar": false, "nearest_neighbours_Å": {"Y–S": 2.78, "Pm–S": 2.84, "Cs–S": 3.46}, "neighbours": {"Cs1": "6 S (4 at 3.46 and 2 at 3.51 Å)", "Cs2": "6 S (2 at 3.46, 2 at 3.47 and 2 at 3.50 Å)", "Pm": "6 S at 2.84 Å [PmS₆ octahedron, angles 84 to 95°]", "Y": "6 S at 2.78 Å [YS₆ octahedron, angles 86 to 94°]", "S1": "1 Y at 2.78 Å, 2 Pm at 2.84 Å and 3 Cs (2 at 3.47 and 1 at 3.51 Å)", "S2": "1 Y at 2.78 Å, 2 Pm at 2.84 Å and 3 Cs (2 at 3.46 and 1 at 3.50 Å)"}, "lowest_mixture_of_other_formulas": [{"formula": "CsPmS2", "space_group": "P6_3/mmc", "share_of_atoms": 0.667, "formation_energy_eV_per_atom": -2.147, "structure_is_by_analogy": true}, {"formula": "CsYS2", "space_group": "P6_3/mmc", "share_of_atoms": 0.333, "formation_energy_eV_per_atom": -2.181, "structure_is_by_analogy": true}], "energy_above_that_mixture_meV_per_atom": 5}, "structure": {"cell": {"a": 7.166, "b": 12.412, "c": 8.39, "beta": 106.54}, "sites": [["Cs", "2a", 0, 0, 0], ["Cs", "4g", 0, 0.332, 0], ["Pm", "4h", 0, 0.1666, 0.5], ["Y", "2d", 0, 0.5, 0.5], ["S", "4i", 0.2354, 0, 0.6864], ["S", "8j", 0.2253, 0.3366, 0.6858]], "relaxed_in": "r²SCAN+rVV10", "before_relaxation": {"source": "a calculated one from the Alexandria database", "space_group": "C2/m", "cell": {"a": 7.247, "b": 12.553, "c": 8.438, "beta": 106.63}, "sites": [["Cs", "2a", 0, 0, 0], ["Cs", "4g", 0, 0.3324, 0], ["Pm", "4h", 0, 0.1666, 0.5], ["Y", "2d", 0, 0.5, 0.5], ["S", "4i", 0.2343, 0, 0.6846], ["S", "8j", 0.225, 0.3364, 0.6841]]}}, "notes_on_the_results": {"notes": ["Through its 6 S, Pm shares edges with 3 Pm and 3 Y. Through its 6 S, Y shares edges with 6 Pm. That count leaves out Cs.", "No moments survive from a start with parallel spins.", "The band gap is indirect, from Γ to the zone-boundary point k = (0, 1, 0). The least direct gap lies at a point near k = (0.5, 0.39, −0.5). Here k is in the reciprocal axes of the conventional cell."], "on_the_method": {"known_error": "On compounds with a large volume per atom in our tests, it missed measured formation enthalpies by 0.06 eV per atom and volumes by 1.7% on average. Its competing phases and elements may have used any of our builds. Put on one zero, their energies agreed within 0.13 meV per atom in nine of ten, but about one magnetic run in fifty ended in another state."}}, "run_times": {"relaxation_and_ground_state": ["The learned potential PET-OMat, first guess at the structure, which DFT may not use (12 atoms): 12 s on 4 vCPUs (AMD EPYC).", "Our DFT code, r²SCAN+rVV10 single point (12 atoms, 24 k-points, spin-polarised): 31 s on 4 vCPUs (Intel Xeon).", "Our DFT code, r²SCAN+rVV10 single point (12 atoms, 108 k-points): 17 s on 16 vCPUs (Intel Xeon).", "Our DFT code, r²SCAN+rVV10 relaxation (12 atoms, 24 k-points, 4 steps): 15 s on 16 vCPUs (Intel Xeon).", "Our DFT code, r²SCAN+rVV10 single point with band energies, 3 runs (12 atoms, 30 k-points): from 10 s (bands at 36 k-points) to 15 s (bands at 51 k-points) on 16 vCPUs (Intel Xeon), summing to 40 s.", "Together these used 22 vCPU-minutes."]}}